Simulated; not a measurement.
{"formula": "Cs4K2BiAs", "space_group": "P-6m2", "property": "refractive index and optical absorption", "method": {"name": "r²SCAN with spin–orbit coupling, by independent particles, with the shift that would give HSE06's gap without the coupling, and without excitons, local fields or phonons", "program": "dft", "known_error": "In our tests it missed 15 measured gaps of compounds of Tl, Pb or Bi by 0.4 eV on average, mostly too low, and eight refractive indices were 4% too high."}, "notes": ["Each transition is smeared by 0.1 eV, which limits how well an onset is placed.", "The remaining notes are on the crystal's structure and ground state.", "The ground state's two gaps alone don't show whether spin–orbit coupling has inverted the bands.", "Without spin–orbit coupling, the gap in r²SCAN+rVV10 of a compound of Pb, Bi or Po can be far wider than the real one, as it is in PbTe and Bi₂Te₃.", "With spin–orbit coupling a gap in r²SCAN+rVV10 is usually too narrow, unless the bands are inverted, so it needn't be nearer the real one than the gap without."], "caution": "Some of these results are doubtful; see the notes after them.", "values": {"refractive_index_at_long_wavelengths": 2.78, "electronic_permittivity": 7.72, "refractive_index_at_589_nm": 1.86, "refractive_index_at_589_nm_by_polarisation": {"across c": 1.76, "along c": 2.06}, "birefringence_at_long_wavelengths": 0.074, "birefringence_at_589_nm": 0.303, "abbe_number": null, "onset_of_direct_absorption_at_1_per_μm_eV": 0.7, "onset_above_band_gap_eV": 0.35, "onset_of_direct_absorption_at_10_per_μm_eV": 1.39, "direct_absorption_at_589_nm_per_μm": 22, "efficiency_of_an_ideal_solar_cell_0.5_μm_thick_by_direct_absorption_percent": 6.2}, "structure": {"cell": {"a": 6.096, "c": 11.75}, "sites": [["Cs", "2g", 0, 0, 0.3403], ["Cs", "2h", "1/3", "2/3", 0.1739], ["K", "1e", "2/3", "1/3", 0], ["K", "1f", "2/3", "1/3", 0.5], ["Bi", "1a", 0, 0, 0], ["As", "1d", "1/3", "2/3", 0.5]], "relaxed_in": "r²SCAN+rVV10", "starting_structure": "a calculated one from the Open Quantum Materials Database"}, "ground_state": {"method": "r²SCAN+rVV10", "program": "dft", "energy_above_hull_meV_per_atom": 17, "magnetic_order": "none"}, "notes_on_the_results": {"notes": ["Every transition is moved up by 0.16 eV, which without the coupling would make the least direct gap 0.70 eV, as in HSE06. The coupling narrows r²SCAN's least direct gap by 0.29 eV, to 0.25 eV, which the shift makes 0.41 eV. It narrows r²SCAN's band gap by 0.19 eV, and the same change turns the 0.54 eV in HSE06 into 0.35 eV.", "Some polarisation reaches 1 per μm at 0.64 eV, and at 0.84 eV all of them do, a spread of 0.20 eV. By axis, it is first reached at 0.84 eV across c and 0.64 eV along c.", "Up to 7 eV, the mean ε₂, smoothed by 0.1 eV, has peaks of 8.2 at 1.8 eV and 7.8 at 3.0 eV.", "Light of 589 nm lies above the direct gap, so the index there is the real part of a complex one, which we haven't tested and which can change fast with the wavelength. The mean index rises by 0.2596 from 656 to 486 nm, for an Abbe number of 3.3, which doesn't count, since the crystal absorbs at or near those wavelengths.", "Sunlight (AM1.5G) offers 67.8 mA/cm² above the band gap of 0.35 eV, of which a film 500 nm thick on a mirror, with no reflection at its front, absorbs 59.9 by direct transitions. With only the radiative loss of a perfect absorber with that gap, a film's efficiency would be 6.2%.", "Without the coupling, by the same functional and shift, absorption would reach 1 per μm at 0.94 eV, which is 0.40 eV above its band gap of 0.54 eV; the spread between polarisations would be 0.23 eV; at 589 nm the absorption would be 25 per μm and the index 1.84; a film's efficiency would be 12.8%.", "The coupling could be strong enough here to have inverted the bands, which this crystal's symmetry wouldn't show. If it has, this isn't an ordinary insulator's spectrum."]}, "run_times": {"this_property": ["r²SCAN single point, 2 runs (8 atoms): 12 s (32 k-points) and 17 s (144 k-points) on 4 vCPUs (Intel Xeon).", "r²SCAN single point with band energies, 2 runs (8 atoms, 75 k-points): 12 s (bands at 18 k-points) and 35 s (bands at 56 k-points) on 4 vCPUs (Intel Xeon).", "HSE06 single point with band energies (8 atoms, 75 k-points, bands at 5 k-points): 61 s on 16 vCPUs (Intel Xeon).", "r²SCAN+SOC single point with band energies (8 atoms, 75 k-points, with a search for the band edges over many further k-points): 14 s on 16 vCPUs (Intel Xeon).", "r²SCAN+SOC ground state and band symmetries (8 atoms, 4×4×4 k-mesh): 2.0 min on 16 vCPUs (Intel Xeon).", "r²SCAN+SOC single point with independent-particle optics (8 atoms, 108 k-points, 6,912-point k-mesh for the optics, 208 bands): 15 min on 16 vCPUs (Intel Xeon).", "r²SCAN single point with independent-particle optics (8 atoms, 108 k-points, 6,912-point k-mesh for the optics, 104 bands): 87 s on 16 vCPUs (AMD EPYC).", "r²SCAN single point with independent-particle optics (8 atoms, 108 k-points, 104 bands, k·p interpolation between the k-points): 44 s on 4 vCPUs (AMD EPYC).", "Together these used 5.3 vCPU-hours."]}}